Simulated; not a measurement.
{"formula": "Y3Zn4In2", "space_group": "C2/m", "property": "magnetic moments under pressure", "method": {"name": "r²SCAN, from cells of slightly less and more volume with the shape and atoms relaxed, at 0 K", "program": "dft", "known_error": "In our tests of r²SCAN on three strongly magnetic metals, the net moment's fall with pressure was within 12% of the measured one in two of them, but three times too small in YFe₂, and in 29 crystals whose d ln m/d ln V was 1 or more, another meta-GGA found no magnetic order in half, and typically differed by a factor of two in the rest."}, "caution": "The crystal's structure or ground state is in some doubt; see the notes after the results.", "structure": {"cell": {"a": 10.714, "b": 4.549, "c": 8.721, "beta": 113.11}, "sites": [["Y", "2a", 0, 0, 0], ["Y", "4i", 0.3375, 0, 0.325], ["Zn", "4i", 0.0684, 0, 0.4119], ["Zn", "4i", 0.2817, 0, 0.9592], ["In", "4i", 0.3822, 0, 0.7185]], "relaxed_in": "r²SCAN", "starting_structure": "a calculated one from the Alexandria database"}, "values": {"log_moment_slope_with_log_volume": -9.62, "hydrostatic_bulk_modulus_GPa": 69.3}, "ground_state": {"method": "r²SCAN", "program": "dft", "energy_above_hull_meV_per_atom": 33, "magnetic_order": "ferromagnetic", "kind_of_order_is_decided_in_this_method": false}, "notes_on_the_results": {"notes": ["With 2% less and more volume (steps of 0.02 in ln V), and the shape and atoms relaxed, in the same magnetic order, the pressure changes by +1.45 and −1.32 GPa, which is a bulk modulus of 69.3 GPa. Each 1% of volume changes a by 0.37%, b by 0.22% and c by 0.29%, and the angles too.", "The integral of the spin density's size, which is 0.07 μB per atom, changes by +14.65% when squeezed and by −23.82% when stretched, so d ln m/d ln V is −9.62. The net moment changes by +0.090 and −0.138 μB per formula unit.", "The remaining notes are on the crystal's structure and ground state.", "The magnetic order is undecided, since the lowest states are too close to rank with confidence. DFT often gives a metal weak moments that the real one lacks, so this one's may not be real."]}, "run_times": {"this_property": ["r²SCAN relaxation in a fixed cell, 9 runs (9 atoms, 480 k-points, spin-polarised): from 37 s (2 steps) to 69 s (4 steps) on 16 vCPUs (AMD EPYC), summing to 8.5 min."]}}